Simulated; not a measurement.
{"formula": "CsSrF3", "space_group": "Pm-3m", "property": "Seebeck coefficient against doping and temperature", "of": {"carriers": "holes"}, "method": {"name": "Boltzmann equation at a constant relaxation time, on r²SCAN's bands with spin–orbit coupling", "program": "The DFT code and BoltzTraP2 26.3.1", "known_error": "In our only tests with gaps over 1 eV in r²SCAN, on three oxides and TiCoSb, whose gaps reach 2.2 eV, it fell short of all 14 measured coefficients, typically by a third."}, "notes": ["BoltzTraP2 interpolated the bands from 94 k-points that symmetry leaves distinct, and misses further points near the edges by about 1 meV.", "Each mass is that of one parabolic band with as many holes and the same conductivity or Seebeck coefficient.", "While one sign of carrier conducts, the coefficient depends on how the relaxation time changes with energy, and not on its length. The second set of values has scattering in proportion to the density of states, which in doped crystals missed measurements by more, nearly always falling short, and sometimes had the wrong sign.", "Doping only moves the Fermi level in the static crystal's bands, which is crude at 10²¹ per cm³. Phonon drag and polarons are left out, and whether the crystal can be so doped or so heated isn't calculated.", "The remaining notes are on the crystal's structure and ground state.", "The gap of a halide in r²SCAN is typically 25 to 35% too narrow, by our tests."], "caution": "Some of these results are doubtful; see the notes after them.", "values": {"net_doping_per_cm3": [1e+18, 1e+19, 1e+20, 1e+21], "seebeck_coefficient_microvolt_per_K": {"300 K": [842, 643, 446, 252], "600 K": [898, 700, 501, 303], "900 K": [925, 727, 529, 330]}, "seebeck_coefficient_with_scattering_by_density_of_states_microvolt_per_K": {"300 K": [766, 568, 371, 186], "600 K": [859, 661, 463, 267], "900 K": [902, 704, 506, 308]}, "conductivity_over_relaxation_time_1e18_per_ohm_m_s": {"300 K": [0.01, 0.1, 1.0, 10], "600 K": [0.0075, 0.075, 0.75, 7.3], "900 K": [0.0055, 0.055, 0.55, 5.4]}, "fermi_level_below_the_valence_band_top_eV": {"300 K": [-0.19, -0.13, -0.07, 0.0], "600 K": [-0.44, -0.32, -0.2, -0.07], "900 K": [-0.7, -0.52, -0.35, -0.16]}, "conductivity_mass_in_electron_masses": {"300 K": [2.7, 2.7, 2.7, 2.8], "600 K": [3.8, 3.8, 3.8, 3.8], "900 K": [5.1, 5.1, 5.1, 5.2]}, "seebeck_mass_in_electron_masses": {"300 K": [15, 15, 15, 15], "600 K": [11, 11, 11, 11], "900 K": [9.4, 9.5, 9.4, 9.3]}, "highest_power_factor_over_relaxation_time_1e10_W_per_m_K2_s": {"300 K": 65, "600 K": 67, "900 K": 59}, "doping_at_that_power_factor_per_cm3": {"300 K": 1e+21, "600 K": 1e+21, "900 K": 1e+21}, "seebeck_coefficient_at_that_power_factor_microvolt_per_K": {"300 K": 252, "600 K": 303, "900 K": 330}, "gap_of_these_bands_eV": 7.14}, "structure": {"cell": {"a": 4.763}, "sites": [["Cs", "1a", 0, 0, 0], ["Sr", "1b", 0.5, 0.5, 0.5], ["F", "3c", 0, 0.5, 0.5]], "relaxed_in": "r²SCAN", "starting_structure": "a calculated one from the Materials Project"}, "ground_state": {"method": "r²SCAN", "program": "dft", "energy_above_hull_meV_per_atom": 18, "magnetic_order": "none"}, "notes_on_the_results": {"notes": ["The bands have a gap of 7.14 eV, against a gap of 7.18 eV without spin–orbit coupling.", "Within 0.3 eV of their top, the valence bands have maxima at Γ (one valley, shared by 2 bands), at R (one valley, 0.04 eV lower), at M (3 valleys, 0.08 eV lower), at R (one valley, 0.10 eV lower) and further off at other points. Valleys with a barrier of under 15 meV between them count as one.", "The highest power factor is sought among the dopings of 10¹⁷ to 10²¹ per cm³ that give the coefficient the carriers' own sign, and leave the Fermi level within 0.5 eV of the gap. At 300, 600 and 900 K it is still rising at one of those limits."]}, "run_times": {"this_property": ["r²SCAN+SOC single point with band energies, 2 runs (5 atoms, 5×5×5 k-mesh): 10 s (bands at 8 k-points) and 15 s (bands at 28 k-points) on 4 vCPUs (Intel Xeon).", "r²SCAN+SOC single point with band energies (5 atoms, 5×5×5 k-mesh, bands at 86 k-points): 7 s on 16 vCPUs (Intel Xeon).", "BoltzTraP2, band interpolation and Boltzmann transport (5 atoms, 10 bands, 94 irreducible k-points): 6 s on 4 vCPUs (AMD EPYC).", "BoltzTraP2, band interpolation and search for valleys (5 atoms, 10 bands, 94 irreducible k-points): 3 s on 4 vCPUs (AMD EPYC).", "Together these used 4.1 vCPU-minutes."]}}